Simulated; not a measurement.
{"formula": "Ca2RhRuO6", "space_group": "P2_1/c", "property": "refractive index and optical absorption", "method": {"name": "r²SCAN by independent particles, moved to HSE06's gap, without excitons, local fields, phonons or spin–orbit coupling", "program": "dft", "known_error": "We have no test on magnets, and in our tests on 54 other crystals with direct gaps over 1.2 eV, it missed the refractive index measured below the gap by 3% on average."}, "notes": ["The onsets share the error of HSE06's gap. In our one test on a magnet of a 4d or 5d metal HSE06's gap was about 2 eV wider than the measured one, and in 44 magnetic insulators of 3d metals it missed by 0.7 eV on average.", "Coordinates of k are in the reciprocal axes of the conventional cell.", "The remaining notes are on the crystal's structure and ground state.", "r²SCAN can choose the wrong magnetic order, or give one to a crystal that really has none."], "caution": "Some of these results are doubtful; see the notes after them.", "structure": {"cell": {"a": 5.335, "b": 5.548, "c": 9.29, "beta": 124.59}, "sites": [["Ca", "4e", 0.2317, 0.0624, 0.7487], ["Rh", "2a", 0, 0, 0], ["Ru", "2d", 0.5, 0, 0.5], ["O", "4e", 0.151, 0.1944, 0.4515], ["O", "4e", 0.2571, 0.706, 0.448], ["O", "4e", 0.354, 0.0282, 0.2541]], "relaxed_in": "r²SCAN", "starting_structure": "a guess, made by putting other elements into another crystal's structure, and relaxing or resizing it with learned potentials"}, "values": {"refractive_index_at_long_wavelengths": 3.26, "electronic_permittivity": 10.6, "refractive_index_at_589_nm": 3.26, "refractive_index_at_589_nm_by_polarisation": {"at 5° from c": 3.17, "along b": 3.14, "nearly perpendicular to the bc plane": 3.46}, "birefringence_at_long_wavelengths": 0.123, "birefringence_at_589_nm": 0.325, "abbe_number": null, "onset_of_direct_absorption_at_1_per_μm_eV": 1.43, "onset_above_band_gap_eV": 0.25, "onset_of_direct_absorption_at_10_per_μm_eV": 1.57, "direct_absorption_at_589_nm_per_μm": 41, "efficiency_of_an_ideal_solar_cell_0.5_μm_thick_by_direct_absorption_percent": 27.8}, "ground_state": {"method": "r²SCAN", "program": "dft", "energy_above_hull_meV_per_atom": 0, "magnetic_order": "ferromagnetic"}, "notes_on_the_results": {"notes": ["Every transition is moved up by 0.96 eV, which makes the least direct gap 1.21 eV, as in HSE06. The band gap in HSE06 is 1.19 eV, and without phonons nothing is absorbed between the two.", "The transition across r²SCAN's least direct gap, at a point near k = (0.22, 0.22, −0.26), is forbidden or nearly so: its Kane energy 2|p|²/m is under 0.01 eV. No transition at that point up to 3.0 eV higher has a mean Kane energy of 1 eV.", "The polarisations' onsets lie close together: their spread, from where one reaches 1 per μm to where all do, is 0.02 eV.", "Up to 8 eV, the mean ε₂, smoothed by 0.1 eV, has peaks of 15 at 1.8 eV and 8.5 at 4.0 eV.", "Light of 589 nm lies above the direct gap, so the index there is the real part of a complex one, which we haven't tested and which can change fast with the wavelength. The mean index doesn't rise from 656 nm to 486, where it is 3.60 and 2.00, so it has no Abbe number.", "Sunlight (AM1.5G) offers 40.6 mA/cm² above the band gap of 1.19 eV, of which a film 500 nm thick on a mirror, with no reflection at its front, absorbs 34.0. With only the radiative loss of a perfect absorber with that gap, a film's efficiency would be 27.8%. That is as uncertain as the absorption near the edge.", "The shift exceeds the gap that it corrects, so the strength of the absorption near the edge is uncertain. Where that absorption is strong, the index is uncertain too, even at long wavelengths. In a magnet one shift for all transitions is crude, and those within an ion's own shell, which colour many such crystals, are missing.", "HSE06 can hold up moments and open a false gap in a compound of a 4d or 5d metal that is really a metal, as many ruthenates and molybdates are.", "The remaining notes are on the crystal's structure and ground state.", "Without a U, the gap in r²SCAN of a compound with moments on an open d shell can be several times too narrow.", "The ground state leaves out spin–orbit coupling, which is strong on Ru, and can change or remove the moments, and with them the order and any gap."]}, "run_times": {"this_property": ["HSE06 single point with band energies (20 atoms, 36 k-points, bands at 13 k-points, spin-polarised): 57 s on 16 vCPUs (AMD EPYC).", "r²SCAN single point with independent-particle optics (20 atoms, 192 k-points, 185 bands, k·p interpolation between the k-points, spin-polarised): 97 s on 16 vCPUs (AMD EPYC).", "r²SCAN single point with independent-particle optics (20 atoms, 192 k-points, 1 k-point for the optics, 63 empty bands, spin-polarised): 61 s on 16 vCPUs (AMD EPYC).", "Together these used 57 vCPU-minutes."]}}